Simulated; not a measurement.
{"formula": "LiInNb3Cl9", "space_group": "P-1", "property": "relaxed structure and formation energy", "method": {"name": "r²SCAN", "program": "dft", "known_error": "On oxides and halides in our tests, it missed measured formation enthalpies by 0.07 eV per atom and volumes by 1% on average. Its competing phases and elements may have used any of our builds. Put on one zero, their energies agreed within 0.13 meV per atom in nine of ten, but about one magnetic run in fifty ended in another state."}, "notes": ["A learned potential took the relaxation's first steps, and DFT finished it. No distortion of lower symmetry was looked for, except any that an order of spins or orbitals brings, so the crystal may be unstable against one.", "The hull is built from a list of measured and predicted phases of these elements, in the same method. Most of those were relaxed by a learned potential and then loosely by DFT, which in a few left the potential's cell as it was.", "In our tests the cohesive energies of 22 transition metals missed by 0.4 eV per atom on average, and a compound carries its elements' errors in proportion.", "A label such as Nb1 counts that element's sites, in the structure's order.", "The formation energy is relative to bcc Li, tetragonal In, bcc Nb and Cl₂ molecules.", "Our list of phases has no other structure of this formula, so none was compared."], "values": {"formation_energy_eV_per_atom": -1.56, "energy_above_hull_meV_per_atom": 0, "cohesive_energy_eV_per_atom": 4.06, "band_gap_eV": 1.02, "gap_is_direct": false, "least_direct_gap_eV": 1.07, "density_g_per_cm3": 3.65, "volume_Å3_per_atom": 23.39, "magnetic_order": "none", "dimensions_of_bonding": 3, "is_polar": false, "nearest_neighbours_Å": {"Li–Cl": 2.36, "Nb–Cl": 2.45, "In–Cl": 3.19}, "neighbours": {"Li": "4 Cl at 2.36 to 2.45 Å [LiCl₄ tetrahedron, angles 97 to 117°]", "In": "12 Cl at 3.19 to 3.78 Å [InCl₁₂ cuboctahedron]", "Nb1, Nb2 and Nb3": "5 Cl at 2.45 to 2.66 Å and 4 Nb at 2.91 to 2.92 Å", "Cl1": "2 Li at 2.41 and 2.45 Å, 1 Nb at 2.66 Å and 1 In at 3.63 Å", "Cl2 and Cl5": "2 Nb at 2.47 Å (72 to 73° apart) and 2 In at 3.48 to 3.78 Å", "Cl3": "1 Li at 2.42 Å, 1 Nb at 2.65 Å and 2 In at 3.19 and 3.46 Å", "Cl4, Cl7, Cl8 and Cl9": "2 Nb at 2.45 to 2.46 Å (73° apart) and 1 In at 3.50 to 3.75 Å", "Cl6": "1 Li at 2.36 Å, 1 Nb at 2.61 Å and 1 In at 3.19 Å"}, "shortest_distances_of_other_pairs_Å": {"Li–Li": 3.23}, "lowest_mixture_of_other_formulas": [{"formula": "InNb6Cl15", "space_group": "Pmma", "share_of_atoms": 0.524, "formation_energy_eV_per_atom": -1.505, "structure_is_from": "the Materials Project"}, {"formula": "In2Nb3Cl9", "space_group": "C2/m", "share_of_atoms": 0.333, "formation_energy_eV_per_atom": -1.404, "structure_is_by_analogy": true}, {"formula": "LiCl", "space_group": "Fm-3m", "share_of_atoms": 0.143, "formation_energy_eV_per_atom": -2.071, "structure_is_from": "the Materials Project"}], "energy_above_that_mixture_meV_per_atom": -7}, "structure": {"cell": {"a": 9.288, "b": 9.338, "c": 9.357, "alpha": 119.19, "beta": 104.94, "gamma": 96.86}, "sites": [["Li", "2i", 0.1154, 0.0471, 0.1886], ["In", "2i", 0.1518, 0.7305, 0.5069], ["Nb", "2i", 0.3577, 0.2986, 0.9801], ["Nb", "2i", 0.3592, 0.4273, 0.752], ["Nb", "2i", 0.3673, 0.6554, 0.1079], ["Cl", "2i", 0.1688, 0.0363, 0.9458], ["Cl", "2i", 0.1662, 0.1733, 0.6809], ["Cl", "2i", 0.1679, 0.3343, 0.4369], ["Cl", "2i", 0.1763, 0.4443, 0.1016], ["Cl", "2i", 0.177, 0.5977, 0.8326], ["Cl", "2i", 0.1982, 0.8463, 0.2484], ["Cl", "2i", 0.488, 0.0792, 0.8495], ["Cl", "2i", 0.4908, 0.2341, 0.5814], ["Cl", "2i", 0.4987, 0.3484, 0.2692]], "relaxed_in": "r²SCAN", "before_relaxation": {"source": "a calculated one from the Materials Project", "space_group": "P-1", "cell": {"a": 9.404, "b": 9.461, "c": 9.471, "alpha": 119.25, "beta": 104.88, "gamma": 96.81}, "sites": [["Li", "2i", 0.118, 0.048, 0.1887], ["In", "2i", 0.157, 0.732, 0.5157], ["Nb", "2i", 0.3578, 0.2995, 0.9788], ["Nb", "2i", 0.3605, 0.4286, 0.7533], ["Nb", "2i", 0.3677, 0.6547, 0.1076], ["Cl", "2i", 0.1674, 0.0374, 0.9429], ["Cl", "2i", 0.1692, 0.1765, 0.6817], ["Cl", "2i", 0.17, 0.3367, 0.4392], ["Cl", "2i", 0.1778, 0.4446, 0.0997], ["Cl", "2i", 0.1799, 0.5982, 0.8341], ["Cl", "2i", 0.2001, 0.8455, 0.2479], ["Cl", "2i", 0.4878, 0.0817, 0.8495], ["Cl", "2i", 0.4918, 0.237, 0.5839], ["Cl", "2i", 0.4973, 0.3479, 0.2657]]}}, "notes_on_the_results": {"notes": ["Through its 4 Cl, Li shares edges with 1 Li and 1 In, and corners with 3 In and 4 Nb. Through its 12 Cl, In shares faces with 1 In and 4 Nb, edges with 1 Li and 1 In, and corners with 3 Li and 8 Nb. Through its 5 Cl, Nb1 shares a face with 1 In, and corners with 2 Li, 3 In and 4 Nb (Nb–Cl–Nb 72 to 73°). Through its 5 Cl, Nb2 shares faces with 2 In, and corners with 1 Li, 2 In and 4 Nb (Nb–Cl–Nb 72 to 73°). Through its 5 Cl, Nb3 shares a face with 1 In, and corners with 1 Li, 3 In and 4 Nb (Nb–Cl–Nb 73°).", "No lower state came from starting with parallel or opposed spins.", "The band gap is indirect, from Γ to a point near k = (−0.19, 0.34, 0.33). The least direct gap lies at Γ. Here k is in the reciprocal axes of the conventional cell.", "At its size, the gap in r²SCAN is typically 20 to 40% too narrow, by our tests, and can be under half the real one."]}, "run_times": {"relaxation_and_ground_state": ["The learned potential PET-MAD, first guess at the structure, which DFT may not use (28 atoms): 13 s on 4 vCPUs (AMD EPYC).", "r²SCAN single point, 2 runs (28 atoms, spin-polarised): 15 s (12 k-points, light settings) and 29 s (3×3×3 k-mesh) on 16 vCPUs (AMD EPYC).", "r²SCAN single point (28 atoms, 12 k-points, light settings): 14 s on 4 vCPUs (AMD EPYC).", "r²SCAN relaxation, 2 runs (28 atoms): 22 s (4×4×4 k-mesh, 2 steps) and 25 s (3×3×3 k-mesh, 7 steps) on 16 vCPUs (AMD EPYC).", "r²SCAN single point with band energies, 2 runs (28 atoms, 3×3×3 k-mesh): 15 s (bands at 22 k-points) and 31 s (bands at 97 k-points) on 16 vCPUs (AMD EPYC).", "Together these used 38 vCPU-minutes."]}}